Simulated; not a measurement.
{"formula": "Ba2ScMoO6", "space_group": "P4_2/mnm", "property": "magnetic ground state among collinear orders", "method": {"name": "r²SCAN+U (U = 2.7 eV on Mo)", "program": "dft", "known_error": "On oxides and halides with a U in our tests, it told rightly whether a magnet has a net moment or is an antiferromagnet in 158 of 184, missed measured ordered moments by 0.3 μB on average, and gave an order to 10 of 11 that really have none. Its competing phases and elements may have used any of our builds. Put on one zero, their energies agreed within 0.13 meV per atom in nine of ten, but about one magnetic run in fifty ended in another state."}, "notes": ["The moments are spins alone, and a site's is that within a sphere whose radius is about 0.4 of its atom's shortest bond. That holds only a third to three quarters of a 4d or 5d ion's spin.", "The gap in r²SCAN+U may be too narrow, but a U on Mo or W can also open a gap in a crystal that is really a metal.", "A U can give moments to a compound with one d electron that really has none, as it does the metal SrVO₃, and VO₂, whose ions really pair."], "caution": "Some of these results are doubtful; see the notes after them.", "structure": {"cell": {"a": 5.781, "c": 8.243}, "sites": [["Ba", "4d", 0, 0.5, 0.25], ["Sc", "2a", 0, 0, 0], ["Mo", "2b", 0, 0, 0.5], ["O", "4e", 0, 0, 0.2551], ["O", "4f", 0.254, 0.254, 0], ["O", "4g", 0.2651, 0.7349, 0]], "relaxed_in": "r²SCAN+U (U = 2.7 eV on Mo)", "starting_structure": "a guess, made by putting other elements into a known structure and scaling its cell"}, "values": {"magnetic_order": "ferromagnetic", "kind_of_order_is_decided_in_this_method": true, "net_moment_μB_per_formula_unit": 1.0, "magnetisation_T": 0.085, "site_moments_μB": {"Mo": 0.53}, "list_of_orders": [{"order": "parallel spins", "energy_meV_per_magnetic_atom": 0}, {"order": "spins opposed in none of the Mo–Mo pairs at 5.78 Å and half at 5.80 Å", "energy_meV_per_magnetic_atom": 3.4}, {"order": "spins opposed in half of the Mo–Mo pairs at 5.78 Å and half at 5.80 Å", "energy_meV_per_magnetic_atom": 3.8}, {"order": "spins opposed in all of the Mo–Mo pairs at 5.78 Å and half at 5.80 Å", "energy_meV_per_magnetic_atom": 6.4}]}, "ground_state": {"method": "r²SCAN+U", "program": "dft", "energy_above_hull_meV_per_atom": 0}, "notes_on_the_results": {"notes": ["By their coarse meshes of k-points, the list's energies can be several meV off.", "The crystal's structure is within 0.1 Å of space group Fm-3m.", "The crystal's relaxation began in space group P2_1/c with 20 atoms in the primitive cell, and ended within 0.03 Å of the higher symmetry of space group P4_2/mnm.", "This is the lowest state found from six collinear starts. The list's distances and energies, per Mo, are from rougher runs with fewer k-points, on the structure relaxed from parallel spins. With the two compared states relaxed and with the full k-points, the best other state of short period (spins opposed in all of the pairs at 5.78 Å and half at 5.80 Å) lies 6.3 meV per Mo higher. An order that turns over less often, as with two layers up and two down, or unevenly, as with one spin in four, lies closer to parallel spins, at +3.4 meV per Mo with the full k-points, but isn't counted as the best other state. At least one more order whose period is longer than the shortest in its direction lies closer too, and isn't counted either. The list leaves out further states, from +12.4 up.", "The electrons with a U may settle in several states, and this is the lowest that a search found in this cell."]}}